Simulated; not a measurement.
{"formula": "ZnC2O4·4H2O", "space_group": "P3_121", "property": "lattice thermal conductivity", "of": {"temperature_K": 600}, "method": {"name": "the phonons' Boltzmann equation with three-phonon, four-phonon and isotope scattering, and wave-like tunnelling between branches, on forces from r²SCAN+rVV10", "program": "The DFT code, phono3py 4.13 and FourPhonon 1.3, with our own scripts for the force constants", "known_error": "In our tests near 300 K, some in PBEsol, crystals that were too anharmonic for this method or had imaginary modes came out at 0.3 to 4 times the measured value."}, "notes": ["An element's sites are numbered in the order in which the structure lists them.", "Wavevectors q are in the reciprocal axes of the conventional cell.", "The remaining notes are on the crystal's structure and ground state.", "The gap in r²SCAN+rVV10 is typically 20 to 30% too narrow, by our tests."], "caution": "Some of these results are doubtful; see the notes after them.", "structure": {"cell": {"a": 7.239, "c": 11.733}, "sites": [["Zn", "3a", 0.3029, 0, "1/3"], ["H", "6c", 0.0159, 0.4719, 0.2887], ["H", "6c", 0.0094, 0.2547, 0.2882], ["H", "6c", 0.1391, 0.5217, 0.8556], ["H", "6c", 0.2027, 0.6952, 0.754], ["C", "3b", 0.7483, 0, "5/6"], ["C", "3b", 0.9632, 0, "5/6"], ["O", "6c", -0.0658, 0.3256, 0.3178], ["O", "6c", 0.0241, 0.8919, 0.4365], ["O", "6c", 0.1245, 0.7305, 0.2343], ["O", "6c", 0.1096, 0.5459, 0.7781]], "relaxed_in": "r²SCAN+rVV10", "starting_structure": "a measured one from the Crystallography Open Database"}, "values": {"conductivity_W_per_m_K": null}, "ground_state": {"method": "r²SCAN+rVV10", "program": "dft", "energy_above_hull_meV_per_atom": 41, "magnetic_order": "none"}, "notes_on_the_results": {"notes": ["The conductivity isn't settled, since at 600 K the calculated widths of its phonons are on average 89.6% of their frequencies, counting none as over 100%, and we trust this perturbation theory only up to 8%. Without four-phonon scattering, whose calculated rates are unsure once they are so high, the mean width would be 25.8%. The fitted force constants give no imaginary phonon.", "Much of the heat would pass by tunnelling between modes, which this method overestimates in a crystal of weakly bound layers, chains or molecules. The solution itself came to 3.79 W/(m K), as a mean over directions. That and the figures below may be far off, and count as no values. In our tests, crystals that were too anharmonic mostly came out at 0.4 to 0.9 times their measured conductivities, but CuI at 4 times. The force constants were fitted to the forces in 48 randomly displaced supercells, with Born charges found by perturbation theory with r²SCAN.", "By direction, the solution came to 3.90 W/(m K) in the plane of a and b, and 3.58 along c. The lowest isn't settled, since much of it is tunnelling between modes, which this method overestimates across weakly bound layers or chains. The middle principal value, 3.90, may be too high, since 100% of it is tunnelling between modes, which this method overestimates across weakly bound chains or molecules.", "The heat capacity is 3.09 MJ/(m³ K). In displacements as large as classical thermal motion's, the cubic forces are 24% of the harmonic ones. The strongest bonds set that figure, which says little of a loosely held atom. Over all the modes, most of which carry little heat, the phonons' widths are on average 89.6% of their frequencies, and would be 25.8% without four-phonon scattering. Four-phonon collisions make 85% of the scattering of those that carry the heat.", "Half of the heat is carried by phonons below 41 cm⁻¹, and nine tenths below 265, in a spectrum that reaches 3687 and whose widest gap runs from 1699 to 3256. Half is carried by free paths of over 0.07 nm, in modes that hold 1.4% of the heat capacity. Half is carried by phonons that are faster than 1.2 km/s, and half by those that live longer than 0.05 ps. These medians follow whichever modes still carry the heat, so more scattering can raise them.", "By frequency, in steps of 100 cm⁻¹ from zero, the shares of the heat are 73, 11, 9, 0, 1, 1, 0, 1 and 1%, with 4% above 900. By branch, counted from the lowest at each wavevector, the first 6 carry 22, 18, 3, 7, 5 and 4%, and the other 165 together 41%.", "These are the 8 modes with the largest shares of the heat on this mesh of 75 wavevectors, each with its number of equivalent wavevectors, its frequency, speed and lifetime, and their joint share: branch 1 at q = (1/5, 0, 0), ×6, 16 cm⁻¹, 1.8 km/s, 0.20 ps, 12.1%; branch 2 at q = (1/5, 0, 0), ×6, 19 cm⁻¹, 1.4 km/s, 0.15 ps, 5.6%; branch 1 at q = (1/5, 0, 1/3), ×6, 21 cm⁻¹, 1.2 km/s, 0.21 ps, 4.5%; branch 4 at q = (1/5, 0, 0), ×6, 38 cm⁻¹, 2.3 km/s, 0.03 ps, 3.2%; branch 2 at q = (1/5, 1/5, 1/3), ×12, 34 cm⁻¹, 1.5 km/s, 0.06 ps, 3.0%; branch 2 at q = (1/5, 0, 1/3), ×6, 23 cm⁻¹, 1.7 km/s, 0.05 ps, 2.4%; branch 1 at q = (0, 1/5, 1/3), ×6, 24 cm⁻¹, 1.3 km/s, 0.08 ps, 2.0%; branch 1 at q = (1/5, 1/5, 0), ×6, 25 cm⁻¹, 1.1 km/s, 0.11 ps, 2.0%. The modes nearest Γ also stand for the longer waves that the mesh misses, so their shares, and those of the lowest frequencies, depend on the mesh. The four-phonon rates are sampled at random, so the lifetime and share of a mode that is scattered mostly that way can be far off.", "It would be 2% higher without four-phonon scattering, the same with one isotope of each element, and the same by relaxation times, which treat every collision as resisting the flow. Tunnelling between modes gives 100% of it, or 3.8 W/(m K), which is left out of the shares of the heat above. In grains of 100 nm, whose walls scatter every phonon, it is 3.79 W/(m K), or 100% as much. That includes 3.8 W/(m K) of tunnelling, which was calculated again with the walls' scattering added to the modes' widths. Of the heat in those grains, tunnelling aside, half is carried below 41 cm⁻¹ and nine tenths below 267, and the lowest three branches carry 44%. Tunnelling isn't calculated again for the mean values without four-phonon scattering and with one isotope of each element, but is held at 3.8 W/(m K).", "By the fitted force constants, the lowest optical mode at Γ is 30 cm⁻¹, moving the atoms mostly perpendicular to c, with 63% of its kinetic energy on O (21% on O4 and 15% on O2) and 23% on Zn; and the lowest mode of the waves that double the cell, at A, is 18 cm⁻¹, moving the atoms mostly perpendicular to c, with 58% of its kinetic energy on O (18% on O3 and 14% on O4), 27% on Zn and 11% on C. Under 40 cm⁻¹ the fit can be off by tens of cm⁻¹, and can hide a weak instability. A mode can be low because its atoms are heavy, so these shares needn't show which atom is held most loosely.", "At 600 K its phonons are strongly damped. Heat then also shifts their frequencies, which is left out, and can change the value by a third or more. The widths and the four-phonon share may be too high, and the conductivity too low, since the crystal has stiff bonds, with phonons up to 3687 cm⁻¹, and where such bonds swing, as in a molecular ion, this method can overstate four-phonon scattering. Hydrogen's zero-point motion is large, and its effect on the force constants is left out. In our test, r²SCAN gave LiH 1.5 times its measured conductivity, and NaH 3 times a pressed pellet's.", "In its harmonic spectrum, by frozen waves, a mode at Γ or on the zone's boundary is too soft, beside the calculation's noise, to be sure of its frequency or that it's real.", "The remaining notes are on the crystal's structure and ground state.", "The crystal's relaxation moved far from the starting structure.", "Its volume ends 8% smaller than in the measured structure from which it began. The calculation leaves out thermal and zero-point expansion."]}, "run_times": {"this_property": ["Drawing of randomly displaced supercells: 7 s on 4 vCPUs (AMD EPYC).", "r²SCAN+rVV10 single point, 52 runs: from 7 s (171 atoms, 1 k-point) to 47 s (285 atoms, 4 k-points) on 16 vCPUs (Intel Xeon), summing to 18 min.", "r²SCAN DFPT permittivity and Born charges with their ground state (57 atoms, 36 k-points, further k-points of its own for the field's response): 44 s on 16 vCPUs (Intel Xeon).", "phono3py and FourPhonon, phonon Boltzmann transport with three-phonon scattering and randomly sampled four-phonon processes, after a fit of force constants to given forces (57 atoms, 75 three-phonon q-points): 11 min on 16 vCPUs (Intel Xeon).", "Together these used 7.9 vCPU-hours."]}}